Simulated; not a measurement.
{"formula": "YCuSe2", "space_group": "C2/m", "property": "point defect", "of": {"defect": "interstitial Y"}, "method": {"name": "HSE06 supercell at one k-point, with the atoms held where r²SCAN left them after a search in PBEsol, and corrected for its size", "program": "VASP 6.6.1, with our DFT code for the band gap and the permittivities, and pydefect 0.10.1 for the correction"}, "notes": ["Charges from +3 to +1 were calculated, in a supercell of 48 atoms whose images lie 9.6 Å apart. There, at one mean-value k-point, away from Γ, VASP relaxed nine defect structures with PBEsol, and then, with r²SCAN, the best at each charge that the defect held. A relaxation stops, often at its first step in the second functional, once it is predicted to gain under 4 meV more in the first or 8 meV in the second, and that gain is counted. One that runs out of steps may have up to 50 meV left. The size correction (after Kumagai and Oba) uses a static permittivity of 11.2 to 15.9 by axis.", "Each charge's spin was chosen at a k-point that splits degenerate levels, and in PBEsol unless another came close there, so a higher one may be the true one. Only its likeliest places were calculated, so a lower one may have been missed. Only the nearest neighbours are listed, so longer bonds may be left out.", "The remaining notes are on the crystal's structure and ground state.", "r²SCAN puts Cu's and Ag's filled d levels too high, so such a compound's gap is typically 0.6 to 1.1 eV too narrow, and can close."], "caution": "Some of these results are doubtful; see the notes after them.", "structure": {"cell": {"a": 14.556, "b": 4.07, "c": 7.088, "beta": 117.98}, "sites": [["Y", "4i", 0.2496, 0, 0.255], ["Cu", "4i", 0.0642, 0, 0.4056], ["Se", "4i", 0.1267, 0, 0.7954], ["Se", "4i", 0.3805, 0, 0.7058]], "relaxed_in": "r²SCAN", "starting_structure": "a guess, made by putting other elements into another crystal's structure, and relaxing or resizing it with learned potentials"}, "values": {"host_band_gap_eV": 1.97, "stable_charges": [3, 2, 1, 0], "further_charges_may_be_stable": true, "transition_levels": [{"charges": "+3/+2", "above_valence_band_eV": 0.82, "below_conduction_band_eV": 1.15}, {"charges": "+2/+1", "above_valence_band_eV": 1.38, "below_conduction_band_eV": 0.59}, {"charges": "+1/0", "above_valence_band_eV": null, "below_conduction_band_eV": null}]}, "ground_state": {"method": "r²SCAN", "program": "our DFT code", "energy_above_hull_meV_per_atom": 3, "magnetic_order": "none"}, "notes_on_the_results": {"notes": ["VASP then ran HSE06 on three of the defect's structures and on the perfect cell, with the atoms held. Those are the states that were stable in r²SCAN or might become so, and the hybrid hasn't tested any other charge. The valence-band top is the perfect cell's highest level, moved by r²SCAN's step from its k-point to the true top, and the gap of 2.0 eV is HSE06's by our DFT code.", "As the Fermi level rises through the gap, the defect's charge goes from +3 to +2, then +1, then 0. (+3/+2) lies 0.82 eV above the valence-band top and 1.15 eV below the conduction-band bottom. (+2/+1) lies 1.38 eV above the valence-band top and 0.59 eV below the conduction-band bottom. (+1/0) isn't settled: at a charge of 0, its electron might trap itself in so polar a crystal, and no distortion that would trap it was calculated. It isn't known whether the defect can turn negative.", "Counting from the valence-band top, the study from r²SCAN's energies, in the same gap, has (+3/+2) at 0.82 eV; (+2/+1) at 1.37 eV; (+1/0) not settled.", "At a charge of +3, it has 6 Se at 2.81 to 2.85 Å and 2 Cu at 2.84 Å. At a charge of +2, with one unpaired electron and 43% of the atoms' spin on one Y, it has 6 Se at 2.82 to 2.93 Å, 2 Cu at 2.92 to 3.09 Å and 1 Y at 3.42 Å, and one Cu atom has moved 1.2 Å off its site. At a charge of +1, it has 6 Se at 2.81 to 2.90 Å, 2 Cu at 2.93 to 3.09 Å and 1 Y at 3.39 Å, and one Cu atom has moved 1.2 Å off its site."], "on_the_method": {"known_error": "This sort of defect wasn't checked systematically, but donors' levels deeper than 0.1 eV were 0.3 eV from measured ones on average, and anion vacancies' 0.5 eV."}}, "run_times": {"this_property": ["Our DFT code, r²SCAN single point (8 atoms, 48 k-points): 8 s on 4 vCPUs (Intel Xeon).", "Our DFT code, HSE06 single point with band energies (8 atoms, 108 k-points, bands at 2 k-points): 66 s on 16 vCPUs (AMD EPYC).", "Our DFT code, r²SCAN single point with band energies (8 atoms, 108 k-points, bands at 4 k-points): 11 s on 4 vCPUs (Intel Xeon).", "Our DFT code, r²SCAN DFPT Γ-point phonons, permittivity and Born charges with their ground state (8 atoms, 135 k-points, further k-points of its own for the field's response): 59 s on 16 vCPUs (AMD EPYC).", "pydefect, finite-size charge corrections, 15 runs: 2 to 3 s each on 4 vCPUs, summing to 32 s.", "Its runs, timed or not, include those on the perfect crystal, and the semilocal search for the defect's structures."]}}